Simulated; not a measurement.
{"material": "amorphous Pr₀.₆Ge₀.₄O₁.₇ on GaN", "family": "amorphous insulators on GaN and silicon carbide", "design": {"channel": "GaN", "host": "Pr", "guest": "Ge", "share": 0.4, "nitrogen": 0}, "what": "one periodic stack of amorphous Pr₀.₆Ge₀.₄O₁.₇ and GaN(0001), with two interfaces", "formula": "Ga120Pr24Ge16H18N120O77", "method": "Quenched from the melt with the learned potential PET-MAD, and partly relaxed in r²SCAN (our DFT code) with the channel's inner planes held. The barriers use this stack's line-up, HSE06 edges for the channel, and dielectric-dependent PBE0 edges for the vibrating glass. The channel is two mirrored halves, whose backs are capped with hydrogen and face each other across a gap.", "check_against_measurements": {"summary": "Barriers for holes were compared with 18 photoemission values from three groups, mostly of simple oxides on GaN. A change of insulator within one group's values was 0.63 eV off, against 1.03 eV for predicting no change, but among the metal oxides alone it was hardly better than predicting no change. Barriers for electrons failed the same check (1.6 eV off, no better than no change), and oxynitrides, the interface's own dipole and the other properties are unchecked.", "properties": {"barrier for holes": {"bar": "missed, with an error in a change of 0.63 eV, where 0.5 was allowed and predicting no change gives 1.03", "least_change_taken_as_resolved": "0.65 eV"}}, "failed": {"barrier for electrons": "an error in a change of 1.63 eV, against a bar of 0.50 and 1.60 for predicting no change"}}, "known_limit": "Against 12 measured cases on GaN and SiC, ten of this method's conduction edges were within about 0.8 eV, as often high as low. MgO's was about 3 eV too low, and that of an oxide of Al and Ti 1.5 eV too high. So a change in the barrier for electrons between insulators was no better than predicting none. Where our DFT code holds a lanthanide's 4f shell in the core, it uses pslibrary's PAW files with an added f projector. That projector was set by agreement with VASP, so a repeat in VASP isn't wholly independent.", "caveats": ["The learned potential treated Pr as La. DFT has Pr with its 4f shell in the core, so the edges leave out any 4f levels.", "By our own rule, a cell is partly crystallised if its cations' strongest Bragg peak is over half a perfect crystal's. Glassy ones have 0.15 to 0.4 of it, and some lie between.", "The hybrid's gaps of these glasses can miss those of real films by about 2 eV either way. Silica's is 9.9 eV against a measured 8.9 (Afanas'ev and Stesmans, 2000), and MgO's barriers on GaN are 2.3 eV for holes and 0.1 for electrons, against a measured 1.2 and 2.8 (Supardan and colleagues, 2019)."], "quench_ps": 14.1, "partly_crystallised": false, "strongest_bragg_peak_of_the_cations": 0.228, "barriers_ev": {"electrons": 0.966, "holes": 1.379}, "r2scan_gap_at_one_k_point_ev": 2.253, "largest_force_left_ev_angstrom": 0.038, "structure_from_learned_potential": {"lattice_angstrom": [[9.567, 5.524, 0.0], [-9.567, 5.524, 0.0], [0.0, 0.0, 47.853]], "sites_fractional": [["Ga", 0.0008, 0.4993, 0.5842], ["Ga", 0.1669, 0.8367, 0.5838], ["Ga", 0.9988, 1.0, 0.5862], ["Ga", 0.1699, 0.3331, 0.5876], ["Ga", 0.3351, 0.6694, 0.5844], ["Ga", 0.3341, 0.1662, 0.5825], ["Ga", 0.5075, 0.4984, 0.5853], ["Ga", 0.6599, 0.8241, 0.5862], ["Ga", 0.5033, 0.9991, 0.5872], ["Ga", 0.6683, 0.335, 0.5883], ["Ga", 0.8319, 0.6674, 0.5861], ["Ga", 0.8367, 0.1712, 0.5887], ["N", 0.167, 0.6679, 0.5717], ["N", 0.3368, 0.9991, 0.5721], ["N", 0.1645, 0.1664, 0.5722], ["N", 0.3369, 0.5, 0.5742], ["N", 0.4998, 0.834, 0.572], ["N", 0.5036, 0.3311, 0.5719], ["N", 0.6682, 0.6656, 0.5714], ["N", 0.8299, 0.9986, 0.5747], ["N", 0.6698, 0.17, 0.5741], ["N", 0.833, 0.4999, 0.5733], ["N", 0.9981, 0.8341, 0.5727], ["N", 0.0044, 0.3332, 0.5734], ["Ga", 0.1668, 0.6667, 0.5313], ["Ga", 0.3346, 0.9995, 0.5315], ["Ga", 0.1657, 0.1667, 0.5317], ["Ga", 0.3336, 0.4994, 0.5325], ["Ga", 0.5004, 0.834, 0.5317], ["Ga", 0.5017, 0.3336, 0.5316], ["Ga", 0.667, 0.667, 0.5315], ["Ga", 0.8325, 0.0, 0.533], ["Ga", 0.6674, 0.1676, 0.533], ["Ga", 0.8324, 0.4996, 0.5322], ["Ga", 0.9991, 0.8334, 0.5318], ["Ga", 0.0004, 0.3323, 0.5323], ["N", 0.0, 0.5, 0.5187], ["N", 0.1667, 0.8333, 0.5187], ["N", 0.0, 0.0, 0.5187], ["N", 0.1667, 0.3333, 0.5187], ["N", 0.3333, 0.6667, 0.5187], ["N", 0.3333, 0.1667, 0.5187], ["N", 0.5, 0.5, 0.5187], ["N", 0.6667, 0.8333, 0.5187], ["N", 0.5, 0.0, 0.5187], ["N", 0.6667, 0.3333, 0.5187], ["N", 0.8333, 0.6667, 0.5187], ["N", 0.8333, 0.1667, 0.5187], ["Ga", 0.0, 0.5, 0.4778], ["Ga", 0.1667, 0.8333, 0.4778], ["Ga", 0.0, 0.0, 0.4778], ["Ga", 0.1667, 0.3333, 0.4778], ["Ga", 0.3333, 0.6667, 0.4778], ["Ga", 0.3333, 0.1667, 0.4778], ["Ga", 0.5, 0.5, 0.4778], ["Ga", 0.6667, 0.8333, 0.4778], ["Ga", 0.5, 0.0, 0.4778], ["Ga", 0.6667, 0.3333, 0.4778], ["Ga", 0.8333, 0.6667, 0.4778], ["Ga", 0.8333, 0.1667, 0.4778], ["N", 0.1667, 0.6667, 0.4644], ["N", 0.3333, 1.0, 0.4644], ["N", 0.1667, 0.1667, 0.4644], ["N", 0.3333, 0.5, 0.4644], ["N", 0.5, 0.8333, 0.4644], ["N", 0.5, 0.3333, 0.4644], ["N", 0.6667, 0.6667, 0.4644], ["N", 0.8333, 1.0, 0.4644], ["N", 0.6667, 0.1667, 0.4644], ["N", 0.8333, 0.5, 0.4644], ["N", 0.0, 0.8333, 0.4644], ["N", 1.0, 0.3333, 0.4644], ["Ga", 0.1667, 0.6667, 0.4235], ["Ga", 0.3333, 1.0, 0.4235], ["Ga", 0.1667, 0.1667, 0.4235], ["Ga", 0.3333, 0.5, 0.4235], ["Ga", 0.5, 0.8333, 0.4235], ["Ga", 0.5, 0.3333, 0.4235], ["Ga", 0.6667, 0.6667, 0.4235], ["Ga", 0.8333, 1.0, 0.4235], ["Ga", 0.6667, 0.1667, 0.4235], ["Ga", 0.8333, 0.5, 0.4235], ["Ga", 0.0, 0.8333, 0.4235], ["Ga", 1.0, 0.3333, 0.4235], ["N", 0.0, 0.5, 0.4101], ["N", 0.1667, 0.8333, 0.4101], ["N", 0.0, 0.0, 0.4101], ["N", 0.1667, 0.3333, 0.4101], ["N", 0.3333, 0.6667, 0.4101], ["N", 0.3333, 0.1667, 0.4101], ["N", 0.5, 0.5, 0.4101], ["N", 0.6667, 0.8333, 0.4101], ["N", 0.5, 0.0, 0.4101], ["N", 0.6667, 0.3333, 0.4101], ["N", 0.8333, 0.6667, 0.4101], ["N", 0.8333, 0.1667, 0.4101], ["Ga", 0.0, 0.5, 0.3692], ["Ga", 0.1667, 0.8333, 0.3692], ["Ga", 0.0, 0.0, 0.3692], ["Ga", 0.1667, 0.3333, 0.3692], ["Ga", 0.3333, 0.6667, 0.3692], ["Ga", 0.3333, 0.1667, 0.3692], ["Ga", 0.5, 0.5, 0.3692], ["Ga", 0.6667, 0.8333, 0.3692], ["Ga", 0.5, 0.0, 0.3692], ["Ga", 0.6667, 0.3333, 0.3692], ["Ga", 0.8333, 0.6667, 0.3692], ["Ga", 0.8333, 0.1667, 0.3692], ["N", 0.1667, 0.6667, 0.3559], ["N", 0.3333, 1.0, 0.3559], ["N", 0.1667, 0.1667, 0.3559], ["N", 0.3333, 0.5, 0.3559], ["N", 0.5, 0.8333, 0.3559], ["N", 0.5, 0.3333, 0.3559], ["N", 0.6667, 0.6667, 0.3559], ["N", 0.8333, 1.0, 0.3559], ["N", 0.6667, 0.1667, 0.3559], ["N", 0.8333, 0.5, 0.3559], ["N", 0.0, 0.8333, 0.3559], ["N", 1.0, 0.3333, 0.3559], ["H", 0.3333, 1.0, 0.3345], ["H", 0.1667, 0.1667, 0.3345], ["H", 0.3333, 0.5, 0.3345], ["H", 0.5, 0.8333, 0.3345], ["H", 0.6667, 0.6667, 0.3345], ["H", 0.6667, 0.1667, 0.3345], ["H", 0.8333, 0.5, 0.3345], ["H", 0.0, 0.8333, 0.3345], ["H", 1.0, 0.3333, 0.3345], ["Ga", 0.994, 0.4968, 0.9991], ["Ga", 0.1608, 0.8254, 0.9986], ["Ga", 0.9961, 0.9922, 0.0003], ["Ga", 0.1641, 0.3319, 0.0026], ["Ga", 0.3514, 0.6713, 0.0019], ["Ga", 0.3271, 0.1603, 0.0032], ["Ga", 0.4969, 0.5034, 0.996], ["Ga", 0.6474, 0.8163, 0.0019], ["Ga", 0.505, 0.004, 0.0002], ["Ga", 0.6651, 0.3356, 0.0004], ["Ga", 0.8303, 0.6675, 0.9971], ["Ga", 0.8296, 0.163, 0.0017], ["N", 0.1714, 0.6612, 0.0112], ["N", 0.3307, 0.9927, 0.0132], ["N", 0.1596, 0.1619, 0.0142], ["N", 0.3315, 0.495, 0.0136], ["N", 0.5001, 0.8426, 0.0165], ["N", 0.4964, 0.3336, 0.0129], ["N", 0.6644, 0.6594, 0.0135], ["N", 0.8242, 0.9895, 0.012], ["N", 0.668, 0.1711, 0.0136], ["N", 0.8313, 0.5021, 0.0129], ["N", 0.9974, 0.8287, 0.013], ["N", 0.9959, 0.3312, 0.0139], ["Ga", 0.1674, 0.666, 0.0533], ["Ga", 0.333, 0.9978, 0.0541], ["Ga", 0.1656, 0.1658, 0.0549], ["Ga", 0.3344, 0.4994, 0.0544], ["Ga", 0.5003, 0.8349, 0.056], ["Ga", 0.5003, 0.3348, 0.0538], ["Ga", 0.6666, 0.6645, 0.0539], ["Ga", 0.8321, 0.9981, 0.0539], ["Ga", 0.6665, 0.1674, 0.0545], ["Ga", 0.833, 0.5009, 0.0537], ["Ga", 0.9993, 0.832, 0.0539], ["Ga", 0.9995, 0.3339, 0.0546], ["N", 0.0, 0.5, 0.0676], ["N", 0.1667, 0.8333, 0.0676], ["N", 0.0, 0.0, 0.0676], ["N", 0.1667, 0.3333, 0.0676], ["N", 0.3333, 0.6667, 0.0676], ["N", 0.3333, 0.1667, 0.0676], ["N", 0.5, 0.5, 0.0676], ["N", 0.6667, 0.8333, 0.0676], ["N", 0.5, 0.0, 0.0676], ["N", 0.6667, 0.3333, 0.0676], ["N", 0.8333, 0.6667, 0.0676], ["N", 0.8333, 0.1667, 0.0676], ["Ga", 0.0, 0.5, 0.1085], ["Ga", 0.1667, 0.8333, 0.1085], ["Ga", 0.0, 0.0, 0.1085], ["Ga", 0.1667, 0.3333, 0.1085], ["Ga", 0.3333, 0.6667, 0.1085], ["Ga", 0.3333, 0.1667, 0.1085], ["Ga", 0.5, 0.5, 0.1085], ["Ga", 0.6667, 0.8333, 0.1085], ["Ga", 0.5, 0.0, 0.1085], ["Ga", 0.6667, 0.3333, 0.1085], ["Ga", 0.8333, 0.6667, 0.1085], ["Ga", 0.8333, 0.1667, 0.1085], ["N", 0.1667, 0.6667, 0.1219], ["N", 0.3333, 1.0, 0.1219], ["N", 0.1667, 0.1667, 0.1219], ["N", 0.3333, 0.5, 0.1219], ["N", 0.5, 0.8333, 0.1219], ["N", 0.5, 0.3333, 0.1219], ["N", 0.6667, 0.6667, 0.1219], ["N", 0.8333, 1.0, 0.1219], ["N", 0.6667, 0.1667, 0.1219], ["N", 0.8333, 0.5, 0.1219], ["N", 0.0, 0.8333, 0.1219], ["N", 1.0, 0.3333, 0.1219], ["Ga", 0.1667, 0.6667, 0.1628], ["Ga", 0.3333, 1.0, 0.1628], ["Ga", 0.1667, 0.1667, 0.1628], ["Ga", 0.3333, 0.5, 0.1628], ["Ga", 0.5, 0.8333, 0.1628], ["Ga", 0.5, 0.3333, 0.1628], ["Ga", 0.6667, 0.6667, 0.1628], ["Ga", 0.8333, 1.0, 0.1628], ["Ga", 0.6667, 0.1667, 0.1628], ["Ga", 0.8333, 0.5, 0.1628], ["Ga", 0.0, 0.8333, 0.1628], ["Ga", 1.0, 0.3333, 0.1628], ["N", 0.0, 0.5, 0.1762], ["N", 0.1667, 0.8333, 0.1762], ["N", 0.0, 0.0, 0.1762], ["N", 0.1667, 0.3333, 0.1762], ["N", 0.3333, 0.6667, 0.1762], ["N", 0.3333, 0.1667, 0.1762], ["N", 0.5, 0.5, 0.1762], ["N", 0.6667, 0.8333, 0.1762], ["N", 0.5, 0.0, 0.1762], ["N", 0.6667, 0.3333, 0.1762], ["N", 0.8333, 0.6667, 0.1762], ["N", 0.8333, 0.1667, 0.1762], ["Ga", 0.0, 0.5, 0.2171], ["Ga", 0.1667, 0.8333, 0.2171], ["Ga", 0.0, 0.0, 0.2171], ["Ga", 0.1667, 0.3333, 0.2171], ["Ga", 0.3333, 0.6667, 0.2171], ["Ga", 0.3333, 0.1667, 0.2171], ["Ga", 0.5, 0.5, 0.2171], ["Ga", 0.6667, 0.8333, 0.2171], ["Ga", 0.5, 0.0, 0.2171], ["Ga", 0.6667, 0.3333, 0.2171], ["Ga", 0.8333, 0.6667, 0.2171], ["Ga", 0.8333, 0.1667, 0.2171], ["N", 0.1667, 0.6667, 0.2305], ["N", 0.3333, 1.0, 0.2305], ["N", 0.1667, 0.1667, 0.2305], ["N", 0.3333, 0.5, 0.2305], ["N", 0.5, 0.8333, 0.2305], ["N", 0.5, 0.3333, 0.2305], ["N", 0.6667, 0.6667, 0.2305], ["N", 0.8333, 1.0, 0.2305], ["N", 0.6667, 0.1667, 0.2305], ["N", 0.8333, 0.5, 0.2305], ["N", 0.0, 0.8333, 0.2305], ["N", 1.0, 0.3333, 0.2305], ["H", 0.3333, 1.0, 0.2518], ["H", 0.1667, 0.1667, 0.2518], ["H", 0.3333, 0.5, 0.2518], ["H", 0.5, 0.8333, 0.2518], ["H", 0.6667, 0.6667, 0.2518], ["H", 0.6667, 0.1667, 0.2518], ["H", 0.8333, 0.5, 0.2518], ["H", 0.0, 0.8333, 0.2518], ["H", 1.0, 0.3333, 0.2518], ["O", 0.1437, 0.6886, 0.6697], ["O", 0.5164, 0.0027, 0.6254], ["O", 0.4747, 0.4451, 0.9568], ["Ge", 0.1693, 0.6159, 0.769], ["O", 0.7723, 0.5131, 0.809], ["Pr", 0.43, 0.1908, 0.8709], ["O", 0.8073, 0.673, 0.9592], ["O", 0.0849, 0.1687, 0.8238], ["Ge", 0.3183, 0.5828, 0.8665], ["O", 0.3087, 0.9507, 0.8404], ["O", 0.5407, 0.0067, 0.962], ["O", 0.2311, 0.6829, 0.8602], ["Ge", 0.0079, 0.1685, 0.9517], ["O", 0.9592, 0.4213, 0.9019], ["Ge", 0.163, 0.674, 0.6343], ["O", 0.3996, 0.3856, 0.7287], ["Ge", 0.8384, 0.3374, 0.8743], ["O", 0.1498, 0.3281, 0.963], ["Pr", 0.0827, 0.2558, 0.8713], ["O", 0.8148, 0.0347, 0.7285], ["Pr", 0.6362, 0.1227, 0.7243], ["O", 0.5951, 0.5239, 0.6742], ["O", 0.8528, 0.1641, 0.9625], ["O", 0.6758, 0.3533, 0.6286], ["O", 0.0209, 0.5153, 0.6229], ["O", 0.9909, 0.8594, 0.8166], ["O", 0.2064, 0.1435, 0.8841], ["Pr", 0.3188, 0.772, 0.703], ["O", 0.5377, 0.4721, 0.7891], ["O", 0.3286, 0.1428, 0.965], ["O", 0.4865, 0.7046, 0.8741], ["O", 0.9074, 0.298, 0.7108], ["O", 0.3115, 0.6687, 0.6236], ["Pr", 0.3926, 0.0495, 0.7964], ["Ge", 0.0111, 0.7251, 0.745], ["Ge", 0.269, 0.4288, 0.7242], ["O", 0.0761, 0.5053, 0.7961], ["O", 0.5859, 0.0117, 0.784], ["O", 0.999, 0.1597, 0.9158], ["Ge", 0.7031, 0.5875, 0.868], ["O", 0.1006, 0.6262, 0.735], ["Pr", 0.4423, 0.5864, 0.653], ["O", 0.653, 0.5801, 0.9027], ["O", 0.6941, 0.9137, 0.9113], ["O", 0.5334, 0.7953, 0.6812], ["Pr", 0.6149, 0.4201, 0.7476], ["Pr", 0.2604, 0.1077, 0.7184], ["O", 0.6835, 0.3067, 0.8898], ["Ge", 0.3049, 0.8618, 0.8711], ["Pr", 0.695, 0.1129, 0.9241], ["Pr", 0.9788, 0.8022, 0.6624], ["O", 0.92, 0.3992, 0.842], ["O", 0.0846, 0.7391, 0.7786], ["Ge", 0.9567, 0.2074, 0.7334], ["Ge", 0.6923, 0.5151, 0.6449], ["O", 0.2557, 0.5116, 0.7555], ["O", 0.3196, 0.1557, 0.6206], ["Ge", 0.5808, 0.3821, 0.816], ["Pr", 0.5375, 0.6864, 0.9268], ["O", 0.3824, 0.2464, 0.8159], ["Ge", 0.5166, 0.8464, 0.769], ["Pr", 0.334, 0.9293, 0.9374], ["O", 0.0096, 0.0165, 0.961], ["Pr", 0.6804, 0.9177, 0.8625], ["Pr", 0.4731, 0.1345, 0.6536], ["Pr", 0.7124, 0.9759, 0.6507], ["O", 0.8396, 0.5445, 0.6679], ["O", 0.5968, 0.7465, 0.7683], ["O", 0.0881, 0.8629, 0.7211], ["O", 0.2699, 0.4655, 0.8385], ["O", 0.4999, 0.6919, 0.9752], ["O", 0.472, 0.974, 0.885], ["O", 0.5348, 0.4871, 0.6227], ["O", 0.212, 0.122, 0.6709], ["O", 0.8352, 0.874, 0.6787], ["Ge", 0.9635, 0.9911, 0.8295], ["O", 0.3405, 0.7218, 0.9284], ["O", 0.964, 0.489, 0.9611], ["O", 0.6186, 0.7868, 0.6233], ["O", 0.8148, 0.1646, 0.8732], ["O", 0.8302, 0.6658, 0.7463], ["O", 0.7037, 0.7128, 0.8457], ["O", 0.155, 0.8209, 0.6227], ["O", 0.6738, 0.1639, 0.6765], ["O", 0.7353, 0.3116, 0.7565], ["O", 0.2856, 0.5297, 0.6955], ["O", 0.9853, 0.2407, 0.7689], ["Pr", 0.8267, 0.2728, 0.7969], ["O", 0.5174, 0.8752, 0.7327], ["Pr", 0.7497, 0.7224, 0.7982], ["Pr", 0.2536, 0.3563, 0.7981], ["O", 0.8488, 0.189, 0.6268], ["O", 0.335, 0.7698, 0.7781], ["O", 0.8716, 0.6105, 0.8707], ["O", 0.1833, 0.8656, 0.8943], ["O", 0.6041, 0.2319, 0.8173], ["Pr", 0.6951, 0.8, 0.7153], ["Ge", 0.1776, 0.1587, 0.6372], ["Ge", 0.471, 0.2867, 0.9495], ["O", 0.4395, 0.1634, 0.7506], ["O", 0.3947, 0.0166, 0.6977], ["O", 0.129, 0.2478, 0.7221], ["O", 0.6434, 0.3247, 0.9604], ["O", 0.8012, 0.958, 0.8157], ["O", 0.0197, 0.0105, 0.6256], ["Pr", 0.8131, 0.5216, 0.9299], ["O", 0.1894, 0.3178, 0.627], ["O", 0.1416, 0.8089, 0.9606], ["Pr", 0.1471, 0.5171, 0.9337], ["O", 0.8191, 0.6687, 0.6247], ["Pr", 0.0081, 0.6415, 0.8294], ["Pr", 0.8878, 0.3629, 0.6633], ["Pr", 0.0381, 0.9585, 0.9071], ["O", 0.2526, 0.4666, 0.8946], ["O", 0.4537, 0.1996, 0.9182], ["O", 0.9326, 0.9805, 0.8663], ["O", 0.5699, 0.4286, 0.8518]]}, "structure_after_r2scan": {"lattice_angstrom": [[9.567, 5.524, 0.0], [-9.567, 5.524, 0.0], [0.0, 0.0, 47.853]], "sites_fractional": [["Ga", 0.0005, 0.5003, 0.5845], ["Ga", 0.1665, 0.8381, 0.5838], ["Ga", 0.999, 0.0013, 0.5863], ["Ga", 0.1698, 0.3342, 0.5879], ["Ga", 0.3342, 0.6706, 0.5847], ["Ga", 0.3348, 0.1679, 0.5825], ["Ga", 0.5067, 0.5, 0.5861], ["Ga", 0.66, 0.8261, 0.5869], ["Ga", 0.5031, 0.0, 0.5874], ["Ga", 0.6678, 0.3369, 0.589], ["Ga", 0.8319, 0.6693, 0.5862], ["Ga", 0.8368, 0.1732, 0.5891], ["N", 0.1665, 0.669, 0.5718], ["N", 0.3367, 0.0004, 0.5722], ["N", 0.165, 0.1678, 0.5723], ["N", 0.3365, 0.5014, 0.5744], ["N", 0.4995, 0.8347, 0.5722], ["N", 0.5042, 0.334, 0.5723], ["N", 0.6675, 0.667, 0.5717], ["N", 0.8303, 0.0004, 0.5749], ["N", 0.6695, 0.1719, 0.5744], ["N", 0.8327, 0.5012, 0.5737], ["N", 0.9979, 0.8354, 0.5726], ["N", 0.0047, 0.3349, 0.5735], ["Ga", 0.1667, 0.6668, 0.5314], ["Ga", 0.3347, 0.9997, 0.5316], ["Ga", 0.1656, 0.167, 0.5318], ["Ga", 0.3337, 0.4996, 0.5327], ["Ga", 0.5004, 0.8342, 0.5319], ["Ga", 0.502, 0.3342, 0.5318], ["Ga", 0.6668, 0.6671, 0.5318], ["Ga", 0.8324, 0.0002, 0.5332], ["Ga", 0.6673, 0.168, 0.5332], ["Ga", 0.8322, 0.4997, 0.5325], ["Ga", 0.999, 0.8335, 0.5318], ["Ga", 0.0005, 0.3326, 0.5325], ["N", 0.0, 0.5, 0.5187], ["N", 0.1667, 0.8333, 0.5187], ["N", 0.0, 0.0, 0.5187], ["N", 0.1667, 0.3333, 0.5187], ["N", 0.3333, 0.6667, 0.5187], ["N", 0.3333, 0.1667, 0.5187], ["N", 0.5, 0.5, 0.5187], ["N", 0.6667, 0.8333, 0.5187], ["N", 0.5, 0.0, 0.5187], ["N", 0.6667, 0.3333, 0.5187], ["N", 0.8333, 0.6667, 0.5187], ["N", 0.8333, 0.1667, 0.5187], ["Ga", 0.0, 0.5, 0.4778], ["Ga", 0.1667, 0.8333, 0.4778], ["Ga", 0.0, 0.0, 0.4778], ["Ga", 0.1667, 0.3333, 0.4778], ["Ga", 0.3333, 0.6667, 0.4778], ["Ga", 0.3333, 0.1667, 0.4778], ["Ga", 0.5, 0.5, 0.4778], ["Ga", 0.6667, 0.8333, 0.4778], ["Ga", 0.5, 0.0, 0.4778], ["Ga", 0.6667, 0.3333, 0.4778], ["Ga", 0.8333, 0.6667, 0.4778], ["Ga", 0.8333, 0.1667, 0.4778], ["N", 0.1667, 0.6667, 0.4644], ["N", 0.3333, 1.0, 0.4644], ["N", 0.1667, 0.1667, 0.4644], ["N", 0.3333, 0.5, 0.4644], ["N", 0.5, 0.8333, 0.4644], ["N", 0.5, 0.3333, 0.4644], ["N", 0.6667, 0.6667, 0.4644], ["N", 0.8333, 1.0, 0.4644], ["N", 0.6667, 0.1667, 0.4644], ["N", 0.8333, 0.5, 0.4644], ["N", 0.0, 0.8333, 0.4644], ["N", 1.0, 0.3333, 0.4644], ["Ga", 0.1667, 0.6667, 0.4235], ["Ga", 0.3333, 1.0, 0.4235], ["Ga", 0.1667, 0.1667, 0.4235], ["Ga", 0.3333, 0.5, 0.4235], ["Ga", 0.5, 0.8333, 0.4235], ["Ga", 0.5, 0.3333, 0.4235], ["Ga", 0.6667, 0.6667, 0.4235], ["Ga", 0.8333, 1.0, 0.4235], ["Ga", 0.6667, 0.1667, 0.4235], ["Ga", 0.8333, 0.5, 0.4235], ["Ga", 0.0, 0.8333, 0.4235], ["Ga", 1.0, 0.3333, 0.4235], ["N", 0.0, 0.5, 0.4101], ["N", 0.1667, 0.8333, 0.4101], ["N", 0.0, 0.0, 0.4101], ["N", 0.1667, 0.3333, 0.4101], ["N", 0.3333, 0.6667, 0.4101], ["N", 0.3333, 0.1667, 0.4101], ["N", 0.5, 0.5, 0.4101], ["N", 0.6667, 0.8333, 0.4101], ["N", 0.5, 0.0, 0.4101], ["N", 0.6667, 0.3333, 0.4101], ["N", 0.8333, 0.6667, 0.4101], ["N", 0.8333, 0.1667, 0.4101], ["Ga", 0.0, 0.5, 0.3692], ["Ga", 0.1667, 0.8333, 0.3692], ["Ga", 0.0, 0.0, 0.3692], ["Ga", 0.1667, 0.3333, 0.3692], ["Ga", 0.3333, 0.6667, 0.3692], ["Ga", 0.3333, 0.1667, 0.3692], ["Ga", 0.5, 0.5, 0.3692], ["Ga", 0.6667, 0.8333, 0.3692], ["Ga", 0.5, 0.0, 0.3692], ["Ga", 0.6667, 0.3333, 0.3692], ["Ga", 0.8333, 0.6667, 0.3692], ["Ga", 0.8333, 0.1667, 0.3692], ["N", 0.1667, 0.6667, 0.3559], ["N", 0.3333, 1.0, 0.3559], ["N", 0.1667, 0.1667, 0.3559], ["N", 0.3333, 0.5, 0.3559], ["N", 0.5, 0.8333, 0.3559], ["N", 0.5, 0.3333, 0.3559], ["N", 0.6667, 0.6667, 0.3559], ["N", 0.8333, 1.0, 0.3559], ["N", 0.6667, 0.1667, 0.3559], ["N", 0.8333, 0.5, 0.3559], ["N", 0.0, 0.8333, 0.3559], ["N", 1.0, 0.3333, 0.3559], ["H", 0.3333, 1.0, 0.3345], ["H", 0.1667, 0.1667, 0.3345], ["H", 0.3333, 0.5, 0.3345], ["H", 0.5, 0.8333, 0.3345], ["H", 0.6667, 0.6667, 0.3345], ["H", 0.6667, 0.1667, 0.3345], ["H", 0.8333, 0.5, 0.3345], ["H", 0.0, 0.8333, 0.3345], ["H", 1.0, 0.3333, 0.3345], ["Ga", 0.9975, 0.5003, 0.9986], ["Ga", 0.1622, 0.829, 0.9984], ["Ga", 0.9978, 0.9934, 0.9995], ["Ga", 0.1651, 0.3323, 0.0031], ["Ga", 0.3534, 0.6723, 0.0014], ["Ga", 0.3294, 0.1619, 0.0025], ["Ga", 0.5001, 0.5062, 0.995], ["Ga", 0.6505, 0.8174, 0.0017], ["Ga", 0.5058, 0.005, 0.0], ["Ga", 0.6678, 0.3372, 0.9999], ["Ga", 0.8309, 0.6682, 0.9975], ["Ga", 0.8308, 0.1651, 0.0009], ["N", 0.1738, 0.6646, 0.0112], ["N", 0.3327, 0.995, 0.0133], ["N", 0.1615, 0.1622, 0.014], ["N", 0.3337, 0.4963, 0.0134], ["N", 0.5022, 0.8431, 0.0162], ["N", 0.499, 0.3352, 0.0124], ["N", 0.6655, 0.6601, 0.014], ["N", 0.8267, 0.9921, 0.0116], ["N", 0.6696, 0.1722, 0.0134], ["N", 0.8337, 0.5028, 0.0128], ["N", 0.9982, 0.8307, 0.0131], ["N", 0.9968, 0.3327, 0.0138], ["Ga", 0.1679, 0.6665, 0.0531], ["Ga", 0.3332, 0.9982, 0.054], ["Ga", 0.1658, 0.1655, 0.0547], ["Ga", 0.3349, 0.4998, 0.0542], ["Ga", 0.5003, 0.835, 0.0556], ["Ga", 0.5007, 0.3352, 0.0534], ["Ga", 0.6666, 0.6645, 0.054], ["Ga", 0.8323, 0.9984, 0.0536], ["Ga", 0.6667, 0.1676, 0.0542], ["Ga", 0.8333, 0.501, 0.0536], ["Ga", 0.9992, 0.8323, 0.0537], ["Ga", 0.9992, 0.3341, 0.0544], ["N", 0.0, 0.5, 0.0676], ["N", 0.1667, 0.8333, 0.0676], ["N", 0.0, 0.0, 0.0676], ["N", 0.1667, 0.3333, 0.0676], ["N", 0.3333, 0.6667, 0.0676], ["N", 0.3333, 0.1667, 0.0676], ["N", 0.5, 0.5, 0.0676], ["N", 0.6667, 0.8333, 0.0676], ["N", 0.5, 0.0, 0.0676], ["N", 0.6667, 0.3333, 0.0676], ["N", 0.8333, 0.6667, 0.0676], ["N", 0.8333, 0.1667, 0.0676], ["Ga", 0.0, 0.5, 0.1085], ["Ga", 0.1667, 0.8333, 0.1085], ["Ga", 0.0, 0.0, 0.1085], ["Ga", 0.1667, 0.3333, 0.1085], ["Ga", 0.3333, 0.6667, 0.1085], ["Ga", 0.3333, 0.1667, 0.1085], ["Ga", 0.5, 0.5, 0.1085], ["Ga", 0.6667, 0.8333, 0.1085], ["Ga", 0.5, 0.0, 0.1085], ["Ga", 0.6667, 0.3333, 0.1085], ["Ga", 0.8333, 0.6667, 0.1085], ["Ga", 0.8333, 0.1667, 0.1085], ["N", 0.1667, 0.6667, 0.1219], ["N", 0.3333, 1.0, 0.1219], ["N", 0.1667, 0.1667, 0.1219], ["N", 0.3333, 0.5, 0.1219], ["N", 0.5, 0.8333, 0.1219], ["N", 0.5, 0.3333, 0.1219], ["N", 0.6667, 0.6667, 0.1219], ["N", 0.8333, 1.0, 0.1219], ["N", 0.6667, 0.1667, 0.1219], ["N", 0.8333, 0.5, 0.1219], ["N", 0.0, 0.8333, 0.1219], ["N", 1.0, 0.3333, 0.1219], ["Ga", 0.1667, 0.6667, 0.1628], ["Ga", 0.3333, 1.0, 0.1628], ["Ga", 0.1667, 0.1667, 0.1628], ["Ga", 0.3333, 0.5, 0.1628], ["Ga", 0.5, 0.8333, 0.1628], ["Ga", 0.5, 0.3333, 0.1628], ["Ga", 0.6667, 0.6667, 0.1628], ["Ga", 0.8333, 1.0, 0.1628], ["Ga", 0.6667, 0.1667, 0.1628], ["Ga", 0.8333, 0.5, 0.1628], ["Ga", 0.0, 0.8333, 0.1628], ["Ga", 1.0, 0.3333, 0.1628], ["N", 0.0, 0.5, 0.1762], ["N", 0.1667, 0.8333, 0.1762], ["N", 0.0, 0.0, 0.1762], ["N", 0.1667, 0.3333, 0.1762], ["N", 0.3333, 0.6667, 0.1762], ["N", 0.3333, 0.1667, 0.1762], ["N", 0.5, 0.5, 0.1762], ["N", 0.6667, 0.8333, 0.1762], ["N", 0.5, 0.0, 0.1762], ["N", 0.6667, 0.3333, 0.1762], ["N", 0.8333, 0.6667, 0.1762], ["N", 0.8333, 0.1667, 0.1762], ["Ga", 0.0, 0.5, 0.2171], ["Ga", 0.1667, 0.8333, 0.2171], ["Ga", 0.0, 0.0, 0.2171], ["Ga", 0.1667, 0.3333, 0.2171], ["Ga", 0.3333, 0.6667, 0.2171], ["Ga", 0.3333, 0.1667, 0.2171], ["Ga", 0.5, 0.5, 0.2171], ["Ga", 0.6667, 0.8333, 0.2171], ["Ga", 0.5, 0.0, 0.2171], ["Ga", 0.6667, 0.3333, 0.2171], ["Ga", 0.8333, 0.6667, 0.2171], ["Ga", 0.8333, 0.1667, 0.2171], ["N", 0.1667, 0.6667, 0.2305], ["N", 0.3333, 1.0, 0.2305], ["N", 0.1667, 0.1667, 0.2305], ["N", 0.3333, 0.5, 0.2305], ["N", 0.5, 0.8333, 0.2305], ["N", 0.5, 0.3333, 0.2305], ["N", 0.6667, 0.6667, 0.2305], ["N", 0.8333, 1.0, 0.2305], ["N", 0.6667, 0.1667, 0.2305], ["N", 0.8333, 0.5, 0.2305], ["N", 0.0, 0.8333, 0.2305], ["N", 1.0, 0.3333, 0.2305], ["H", 0.3333, 1.0, 0.2518], ["H", 0.1667, 0.1667, 0.2518], ["H", 0.3333, 0.5, 0.2518], ["H", 0.5, 0.8333, 0.2518], ["H", 0.6667, 0.6667, 0.2518], ["H", 0.6667, 0.1667, 0.2518], ["H", 0.8333, 0.5, 0.2518], ["H", 0.0, 0.8333, 0.2518], ["H", 1.0, 0.3333, 0.2518], ["O", 0.1412, 0.6933, 0.6699], ["O", 0.5145, 0.0013, 0.6255], ["O", 0.4773, 0.4413, 0.9557], ["Ge", 0.1847, 0.628, 0.7704], ["O", 0.7873, 0.5268, 0.8096], ["Pr", 0.4475, 0.2034, 0.87], ["O", 0.8013, 0.6705, 0.9603], ["O", 0.0986, 0.178, 0.8224], ["Ge", 0.3289, 0.5981, 0.8647], ["O", 0.3338, 0.9805, 0.8408], ["O", 0.5393, 0.0092, 0.962], ["O", 0.2472, 0.7034, 0.8575], ["Ge", 0.0059, 0.1711, 0.951], ["O", 0.9614, 0.4324, 0.9032], ["Ge", 0.16, 0.6764, 0.6346], ["O", 0.3957, 0.3842, 0.7317], ["Ge", 0.8488, 0.348, 0.8746], ["O", 0.1489, 0.3272, 0.964], ["Pr", 0.0922, 0.2684, 0.8689], ["O", 0.8076, 0.0478, 0.7253], ["Pr", 0.6296, 0.1278, 0.7244], ["O", 0.5995, 0.5441, 0.6754], ["O", 0.852, 0.1695, 0.9613], ["O", 0.6716, 0.3581, 0.6295], ["O", 0.0188, 0.5171, 0.6233], ["O", 0.9991, 0.8657, 0.817], ["O", 0.2333, 0.1744, 0.8828], ["Pr", 0.3183, 0.782, 0.7029], ["O", 0.5541, 0.4887, 0.7896], ["O", 0.3332, 0.1428, 0.9644], ["O", 0.494, 0.7162, 0.8753], ["O", 0.9188, 0.3179, 0.7084], ["O", 0.3081, 0.6697, 0.6239], ["Pr", 0.4145, 0.0661, 0.7956], ["Ge", 0.0265, 0.7401, 0.747], ["Ge", 0.2717, 0.435, 0.7251], ["O", 0.0742, 0.5148, 0.7958], ["O", 0.5985, 0.0228, 0.784], ["O", 0.0265, 0.1855, 0.9154], ["Ge", 0.7153, 0.5977, 0.8685], ["O", 0.1198, 0.6449, 0.7363], ["Pr", 0.4473, 0.604, 0.6535], ["O", 0.6628, 0.5898, 0.9031], ["O", 0.7021, 0.9245, 0.9132], ["O", 0.5329, 0.8103, 0.6815], ["Pr", 0.6237, 0.4369, 0.7474], ["Pr", 0.2639, 0.117, 0.7183], ["O", 0.6921, 0.3164, 0.89], ["Ge", 0.3249, 0.8802, 0.8696], ["Pr", 0.6878, 0.1243, 0.9236], ["Pr", 0.9766, 0.8084, 0.6613], ["O", 0.9354, 0.4087, 0.8427], ["O", 0.1088, 0.76, 0.7799], ["Ge", 0.9555, 0.2176, 0.7308], ["Ge", 0.6897, 0.5239, 0.6456], ["O", 0.2599, 0.5147, 0.757], ["O", 0.3249, 0.1623, 0.6206], ["Ge", 0.5981, 0.3955, 0.8161], ["Pr", 0.5493, 0.6975, 0.9269], ["O", 0.4013, 0.2596, 0.8152], ["Ge", 0.5269, 0.8554, 0.7699], ["Pr", 0.3342, 0.9192, 0.937], ["O", 0.0082, 0.0196, 0.9601], ["Pr", 0.6978, 0.9276, 0.8646], ["Pr", 0.4732, 0.1355, 0.6534], ["Pr", 0.715, 0.9854, 0.6517], ["O", 0.8367, 0.5523, 0.6682], ["O", 0.6182, 0.7658, 0.7671], ["O", 0.0991, 0.8788, 0.7234], ["O", 0.2863, 0.4829, 0.8366], ["O", 0.5065, 0.6906, 0.9752], ["O", 0.4912, 0.9817, 0.8848], ["O", 0.5324, 0.4943, 0.6238], ["O", 0.214, 0.1212, 0.6706], ["O", 0.8352, 0.8837, 0.6781], ["Ge", 0.976, 0.0012, 0.8294], ["O", 0.3396, 0.713, 0.9314], ["O", 0.9755, 0.4998, 0.9608], ["O", 0.6205, 0.7943, 0.624], ["O", 0.8268, 0.1758, 0.8745], ["O", 0.8441, 0.6748, 0.7489], ["O", 0.7151, 0.7239, 0.8468], ["O", 0.1518, 0.8225, 0.6226], ["O", 0.6736, 0.1686, 0.6763], ["O", 0.7366, 0.321, 0.7552], ["O", 0.3048, 0.5467, 0.6973], ["O", 0.9785, 0.2431, 0.7665], ["Pr", 0.8429, 0.2977, 0.7952], ["O", 0.5092, 0.8802, 0.7342], ["Pr", 0.7605, 0.7337, 0.7989], ["Pr", 0.2776, 0.3681, 0.7978], ["O", 0.8493, 0.1943, 0.627], ["O", 0.3519, 0.7672, 0.7833], ["O", 0.8823, 0.6174, 0.8715], ["O", 0.2055, 0.8857, 0.8933], ["O", 0.6216, 0.2456, 0.8173], ["Pr", 0.6888, 0.8109, 0.7149], ["Ge", 0.181, 0.1613, 0.6373], ["Ge", 0.4769, 0.2837, 0.9484], ["O", 0.445, 0.1704, 0.7501], ["O", 0.3969, 0.0253, 0.6973], ["O", 0.1302, 0.2557, 0.7207], ["O", 0.6519, 0.3275, 0.9596], ["O", 0.8113, 0.966, 0.8171], ["O", 0.0238, 0.0115, 0.6256], ["Pr", 0.8216, 0.5285, 0.9298], ["O", 0.1889, 0.3186, 0.6273], ["O", 0.1411, 0.8241, 0.9607], ["Pr", 0.1485, 0.5006, 0.9333], ["O", 0.8183, 0.6745, 0.6247], ["Pr", 0.0184, 0.6517, 0.8297], ["Pr", 0.8804, 0.3679, 0.6626], ["Pr", 0.0709, 0.9907, 0.9066], ["O", 0.2495, 0.4779, 0.8916], ["O", 0.464, 0.1859, 0.9186], ["O", 0.9524, 0.9967, 0.8666], ["O", 0.5835, 0.4393, 0.8518]]}, "definitions": "The barrier for holes is the channel's valence edge less the insulator's, and that for electrons is the insulator's conduction edge less the channel's. By our own rule, the glass's valence edge passes over one filled level for every 20 anions, which in oxides usually puts it 0.2 to 0.7 eV under the highest, and with nitrogen can put it further. Its conduction edge passes over up to as many empty levels that are spread over fewer than ten atoms.", "run_times": ["r²SCAN and HSE06 on the channel's crystal in our DFT code (4 atoms): 11 s on 16 vCPUs (Intel Xeon).", "melt, quench and vibrations of the glass with PET-MAD, 6 runs (100 atoms): 1,585 to 2,849 s each on 4 vCPUs (AMD EPYC).", "r²SCAN relaxation of the glass in our DFT code, 6 runs (100 atoms): 306 to 564 s each on 16 vCPUs (Intel Xeon).", "levels of the glass in our DFT code, once with HSE06 and twice with dielectric-dependent PBE0, 6 runs (100 atoms): 336 to 656 s each on 16 vCPUs (Intel Xeon).", "melt and quench of the insulator on the channel with PET-MAD, 10 runs (285 atoms): 837 to 1,664 s each on 16 vCPUs (AMD EPYC, Intel Xeon).", "r²SCAN relaxation of the stack in our DFT code, 10 runs (375 atoms): 678 to 1,646 s each on 16 vCPUs (Intel Xeon)."]}